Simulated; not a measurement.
{"formula": "Y4Co4Al", "space_group": "C2/m", "property": "Bader charges", "method": {"name": "r²SCAN, with Bader's analysis of the density", "program": "our DFT code", "known_error": "In our tests on over 100 crystals, our DFT code's and VASP's mean charges of an element differed by 0.01 e in the median, and by about 0.3 e at most, in perchlorates, where our DFT code's match a calculation with all the electrons."}, "notes": ["Sites are numbered by element in the order of the structure's list, and are given only where an element's atoms differ by 0.05 e or more.", "A Bader charge is not an oxidation state: in a salt it's usually smaller, and in an alloy it also counts how the atoms share the space.", "Our own script averages the atoms' charges, and gives any maximum of the density on a bond between two like atoms of a non-metal or metalloid to those atoms.", "Electrons between the atoms, as in an electride, count as an atom's unless the density has a maximum there.", "The remaining notes are on the crystal's structure and ground state.", "r²SCAN puts the magnetic metals Cr, Fe and Co too low in energy beside many of their compounds, so one that has been made can seem unstable, most of all where that element is among its competing phases.", "r²SCAN can give a metal moments that are too large, or that the real one lacks, and can choose the wrong order."], "caution": "The crystal's structure or ground state is in some doubt; see the notes after the results.", "structure": {"cell": {"a": 10.289, "b": 4.172, "c": 8.784, "beta": 109.4}, "sites": [["Y", "4i", 0.1108, 0, 0.3826], ["Y", "4i", 0.2405, 0, 0.8389], ["Co", "4i", 0.4198, 0, 0.3772], ["Co", "4i", 0.4668, 0, 0.1444], ["Al", "2a", 0, 0, 0]], "relaxed_in": "r²SCAN", "starting_structure": "a guess, made by putting other elements into another crystal's structure, and relaxing or resizing it with learned potentials"}, "values": {"mean_charges_e": {"Y": 1.48, "Co": -1.58, "Al": 0.41}, "charges_of_unlike_sites_e": {"Co1": -1.49, "Co2": -1.66}, "mean_basin_volumes_Å3": {"Y": 17.1, "Co": 23.3, "Al": 16.3}}, "ground_state": {"method": "r²SCAN", "program": "our DFT code", "energy_above_hull_meV_per_atom": 14, "magnetic_order": "antiferromagnetic", "kind_of_order_is_decided_in_this_method": false}, "notes_on_the_results": {"notes": ["The remaining notes are on the crystal's structure and ground state.", "The magnetic order is undecided, since the lowest states are too close to rank with confidence.", "In its magnetic order, a distortion strains the crystal by up to 0.6% and shifts atoms by up to 0.02 Å, which is averaged out in the structure that is given."]}, "run_times": {"this_property": ["Our DFT code, r²SCAN single point with Bader charges (18 atoms, 288 k-points, spin-polarised): 3.7 min on 16 vCPUs (AMD EPYC)."]}}